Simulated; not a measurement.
{"fragment": "SiH3SiH2SiH2", "formula": "Si3H7", "covered_by": "dmap*, 3 in the cell, or 1.9 a nm²", "abbreviations": {"dmap": "1-dimethylamino-2-propoxide, C5H12NO"}, "face": "NiSi(111)", "about": "Part of a network of reactions for the thermal atomic layer deposition of NiSi on itself. The slab was cut from the crystal at rev-vdW-DF2's lattice (a = 5.156, b = 3.364, c = 5.600 Å), and is 8.2 Å thick, with its lowest 57% of atoms held and Ni and Si outermost. In rev-vdW-DF2 it had the lowest surface energy, by only 1 to 3%, of 39 endings of 9 low-index faces that aren't polar, each in its smallest cell, at chemical potentials midway between those of the film's equilibria with its two neighbouring solids. In rev-vdW-DF2's tests of this slab with Cl, CO and an adatom, a finer k-mesh than the energies' moved an energy of adsorption by up to 0.01 eV (0.8%), a wider cell (where the site was the same) by 0.009 eV (0.7%), and more held layers by 0.03 eV (2.3%), where the percentages are of those energies' mean size.", "method": "Plane-wave PAW DFT in our DFT code. rev-vdW-DF2 made the structures and vibrations, from starts that learned potentials proposed, and r²SCAN+rVV10, optB88-vdW and RPBE are single points on those structures. optB88-vdW is close kin to rev-vdW-DF2, so their agreement shows little. RPBE has no dispersion, so it binds large fragments too weakly, to the slab and to each other. A star marks what is adsorbed. Energies are electronic, with no zero-point energy unless they say so. PET-MAD ran with D3 dispersion. The slab is Ni56Si64, with its lowest 68 atoms held, in a cell of 1.54 nm² by 27.5 Å, with a dipole correction. Its k-mesh is 2×2 shifted for structures and 3×3 shifted for energies, which are extrapolated from a Gaussian smearing of 0.2 eV. Each energy had a search for lower electronic states. rev-vdW-DF2's also tested for a magnet, and the other methods have spin only where it found one. In a bond or a structure the slab's atoms are marked (s) and the layer's (l), and z is from the slab's highest atom under the layer alone. Atoms count as bonded within 1.22 times the sum of their covalent radii plus 0.1 Å, and hollows of different stacking aren't told apart. Wavenumbers are with the slab held still, so by the reduced mass the stretch of a bond to one of its atoms is too low, by up to about half where that atom is much the lighter. The layer is held still too, so the stretch of a heavy atom's bond to one of its light atoms can be several times too low. The layer's copies are spectators, and whatever the equation names is added to them. Every structure has that same count, which stay whole on the slab but are arranged anew, and its energy is taken against the layer alone, as its own search arranged it, which needn't be the lowest way. What is added can squeeze the spectators into the rest of a small cell, which can cost more than on a wide face at this coverage. Only a metal atom that is added, bare or in a complex, may bond to spectators, and not if one of its ligands is their like. Any other bond to one counts as another species, and so as another step. Whether such a layer would form, or last at a process's temperature, isn't tested here.", "the_layer_alone_in_rev-vdW-DF2": {"copies_by_their_bonds": {"N to 1 Si; O to 1 Si": 3}}, "known_errors": ["Against 9 binding energies of H, O and small molecules on Ru, Rh and Ir, derived from measurements, the mean absolute error was 0.33 eV (29% of the mean size) in rev-vdW-DF2, 0.49 (43%) in r²SCAN+rVV10, 0.33 (29%) in optB88-vdW and 0.29 (25%) in RPBE. In rev-vdW-DF2, all of them were too strong. RPBE's error is mostly that of NH₃ and two alkanes, which it binds too weakly or not at all. In rev-vdW-DF2, 7 differences between them of over 0.2 eV (0.61 on average) were 25% off, and 100% had the right sign. So rev-vdW-DF2 missed our pass mark (0.2 eV and 25%, with differences under 50% off and 85% right in sign). Trends between faces are barely tested. No measured case had a halogen, a precursor or a large ligand, or was on Mo or a compound.", "That check is of clean faces. Among spectators only two values were checked, water's binding among O on Ru and CO's barrier to burning among O on Rh (with 0.44 of a layer, against the measured 0.5), and the mean absolute error was 0.18 eV (20% of the mean size) in rev-vdW-DF2, 0.33 (37%) in r²SCAN+rVV10, 0.18 (21%) in optB88-vdW and 0.27 (30%) in RPBE. These are too few for a pass.", "A lower arrangement may exist. A fragment that is no step's reactant has seldom had such a start.", "Of 161 random states and tops on covered faces, a search twice as long from another seed found one lower by over 0.1 eV for 29 (18%), by 1.12 eV at most, and only a higher one for 25. It found one for 1 of the 2 that had none.", "In 14 random cases with no spin in the narrower cells, VASP's r²SCAN+rVV10 gave the saddles' heights over their two ends within 0.008 eV of this program's on average (1.0% of their mean size), and 0.04 eV at worst."], "search": "The learned potential PET-MAD relaxed 64 starts, and then 32 changes to the lowest. Some were set aside, as it broke up (4 starts). Another learned potential relaxed the lowest again. DFT relaxed 4 of the proposed structures.", "reaction": "3 SiH4(g) → SiH3SiH2SiH2* + 2.5 H2(g)", "its_energy_eV": {"covered": {"rev-vdW-DF2": -1.02, "r²SCAN+rVV10": -0.89, "optB88-vdW": -1.24, "RPBE": -0.59, "range": "0.65 eV, 70% of their mean size (0.35 eV without RPBE)", "signs": "agree"}, "clean": {"rev-vdW-DF2": -1.06, "r²SCAN+rVV10": -1.17, "optB88-vdW": -1.0, "RPBE": -0.12}}, "rise_from_the_clean_face_eV": {"rev-vdW-DF2": 0.04, "r²SCAN+rVV10": 0.28, "optB88-vdW": -0.24, "RPBE": -0.48, "range": "0.76 eV, 292% of their mean size (0.52 eV without RPBE)", "signs": "differ"}, "in_rev-vdW-DF2": {"bonded": "Si to 1 Si", "bonded_on_the_clean_face": "Si to 1 Ni and 1 Si; H to 1 Ni", "bonds_to_the_slab_Å": {"Si1–Si(s)": [2.37]}, "own_bonds_Å": {"Si1–H2": 1.51, "Si1–H3": 1.5, "Si1–Si4": 2.35, "Si4–H5": 1.5, "Si4–H6": 1.5, "Si4–Si7": 2.35, "Si7–H8": 1.5, "Si7–H9": 1.5, "Si7–H10": 1.5}, "bader_charge_e": -0.14, "bader_charges_e": {"Si1": 1.23, "Si4": 1.31, "Si7": 1.84}, "work_function_eV": {"the_layer_alone": 2.56, "with_it": 3.63}, "wavenumbers_cm-1": "35 40 52 86 94 96 135 275 311 375 386 437 472 475 610 634 686 715 848 873 900 915 918 2078 2094 2097 2123 2132 2138 2143", "to_the_nearest_spectators_Å": ["H3–H(l) 2.27", "Si1–H(l) 3.04", "Si1–H(l) 3.06"], "structure_Å": "Si1 0.00 0.00 2.21; H2 0.64 -1.04 3.09; H3 -1.45 -0.02 2.60; Si4 0.96 2.02 2.94; H5 2.43 2.03 2.62; H6 0.33 3.22 2.32; Si7 0.78 2.17 5.28; H8 -0.64 2.05 5.73; H9 1.55 1.06 5.93; H10 1.32 3.47 5.80; Si(s) 0.37 -0.54 -0.06; H(l) -2.80 1.69 3.23; H(l) 2.95 -0.74 2.14; H(l) -0.19 -3.04 2.44"}, "notes": ["Some of the clean face's values are from a cell of another width."], "run_times": ["a search for a fragment's layers with the learned potential PET-MAD (272 atoms): 9,160 s on 16 vCPUs (AMD EPYC).", "anneals by molecular dynamics, and relaxations with a learned potential, and not DFT (177 atoms): 153 s on one shared H100.", "relaxations with a learned potential, and not DFT, 2 runs (177 to 187 atoms): 2 to 3 s each on one shared H100.", "rev-vdW-DF2 relaxation of a slab in our DFT code, 8 runs (177 to 187 atoms): 172 to 460 s each on 16 vCPUs (AMD EPYC).", "rev-vdW-DF2 single point on a slab in our DFT code, with a search for lower electronic states, 5 runs (177 to 187 atoms): 72 to 1,631 s each on 16 vCPUs (AMD EPYC, Intel Xeon).", "a search for a fragment's poses with the learned potential PET-MAD (130 atoms): 1,501 s on 16 vCPUs (Intel Xeon).", "a search for a fragment's poses among spectators with the learned potential PET-MAD (187 atoms): 1,070 s on 16 vCPUs (Intel Xeon).", "r²SCAN+rVV10 single point on a slab in our DFT code, with a search for lower electronic states, 2 runs (177 to 187 atoms): 373 to 1,168 s each on 16 vCPUs (AMD EPYC, Intel Xeon).", "optB88-vdW single point on a slab in our DFT code, with a search for lower electronic states, 2 runs (177 to 187 atoms): 128 to 140 s each on 16 vCPUs (Intel Xeon).", "RPBE single point on a slab in our DFT code, with a search for lower electronic states, 2 runs (177 to 187 atoms): 100 to 108 s each on 16 vCPUs (Intel Xeon).", "rev-vdW-DF2 force constants of an adsorbate by finite differences in our DFT code, 2 runs (187 atoms): 797 to 854 s each on 16 vCPUs (AMD EPYC)."]}